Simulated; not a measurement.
{"formula": "TiCoSb", "space_group": "F-43m", "property": "point defect", "of": {"defect": "Co vacancy"}, "method": {"name": "HSE06 supercell at one k-point, with the atoms held where r²SCAN left them after a search in PBEsol, and corrected for its size", "program": "VASP 6.6.1, with our DFT code for the band gap and the permittivities, and pydefect 0.10.1 for the correction", "known_error": "This sort of defect wasn't checked systematically, but donors' levels deeper than 0.1 eV were 0.3 eV from measured ones on average, and anion vacancies' 0.5 eV."}, "notes": ["Each charge's spin was chosen in PBEsol, at a k-point that splits degenerate levels, so a higher one may be the true one.", "HSE06 may make the gap of a non-magnetic compound of Co far too wide, as it does pyrite's by over 1 eV, so levels may lie nearer one edge or both than is given.", "The remaining notes are on the crystal's structure and ground state.", "The gap in r²SCAN is typically 20 to 30% too narrow, by our tests."], "caution": "Some of these results are doubtful; see the notes after them.", "values": {"host_band_gap_eV": 1.41}, "structure": {"cell": {"a": 5.853}, "sites": [["Ti", "4a", 0, 0, 0], ["Co", "4c", 0.25, 0.25, 0.25], ["Sb", "4b", 0.5, 0.5, 0.5]], "relaxed_in": "r²SCAN", "starting_structure": "a calculated one from the Materials Project"}, "ground_state": {"method": "r²SCAN", "program": "our DFT code", "energy_above_hull_meV_per_atom": 0, "magnetic_order": "none"}, "notes_on_the_results": {"notes": ["Charges from +3 to −3 were calculated, in a supercell of 48 atoms whose images lie 10.1 Å apart. There, at one mean-value k-point, away from Γ, VASP relaxed 18 defect structures with PBEsol, and then, with r²SCAN, the best at each charge that the defect held. A relaxation stops, often at its first step in the second functional, once it is predicted to gain under 4 meV more in the first or 8 meV in the second, and that gain is counted. One that runs out of steps may have up to 50 meV left. The size correction (after Kumagai and Oba) uses a static permittivity of 29.", "VASP then ran HSE06 on four of the defect's structures and on the perfect cell, with the atoms held. Those are the states that were stable in r²SCAN or might become so, and the hybrid hasn't tested any other charge. The valence-band top is the perfect cell's highest level, moved by r²SCAN's step from its k-point to the true top, and the gap of 1.4 eV is HSE06's by our DFT code. These values leave out spin–orbit coupling, which narrows the ground state's gap by 0.02 eV.", "The study in r²SCAN has these doubts. A separate search, for the crystal's doping limits, found this defect lower, with a formation energy at the valence-band top of 5.06 eV at a charge of −3. So which charges are stable isn't settled, nor is any level or energy that this undercuts. The hybrid ran only on its structures, so a level beside a charge of −3 isn't settled here either.", "A carrier is widely spread in the hybrid. In so small a cell its exchange with itself and the size correction then make its level too deep, so that isn't settled.", "A charge of +2 or +3 isn't counted, since its last carriers may belong to the host, and stay near the defect only in so small a cell. But it may be a real state of the defect.", "As the Fermi level rises through the gap, the defect's charge seems to go from +3 to +2, then +1, then −1. (+3/+2) isn't settled, and came out 0.61 eV above the valence-band top and 0.80 eV below the conduction-band bottom. (+2/+1) isn't settled, and came out 0.81 eV above the valence-band top and 0.60 eV below the conduction-band bottom. (+1/−1) isn't settled, and came out 1.00 eV above the valence-band top and 0.40 eV below the conduction-band bottom. It takes more than one electron at once (negative U), and there the charge 0 lies 0.37 eV higher by a hydrogen-like estimate.", "Counting from the valence-band top, the study from r²SCAN's energies, in the same gap, has (+1/−1) at 1.16 eV.", "At a charge of +1, its 4 nearest Ti (at first 2.53 Å away) move by under 0.05 Å on average, and its 4 nearest Sb (at first 2.53 Å away) move about 0.05 Å inwards. At a charge of +2, with one unpaired electron, its 4 nearest Ti (at first 2.53 Å away) move by under 0.05 Å on average, and its 4 nearest Sb (at first 2.53 Å away) move by under 0.05 Å on average. At a charge of −1, with two unpaired electrons, its 4 nearest Ti (at first 2.53 Å away) move about 0.1 Å inwards, and its 4 nearest Sb (at first 2.53 Å away) move about 0.05 Å inwards. At a charge of +3, with two unpaired electrons, its 4 nearest Ti (at first 2.53 Å away) move about 0.05 Å outwards, and its 4 nearest Sb (at first 2.53 Å away) move by under 0.05 Å on average.", "At a charge of +3, HSE06 leaves a force of 0.7 eV/Å, net of any in the perfect cell, on an atom, so that state might gain up to some tenths of an eV by relaxing. At a charge of −1 a carrier has a wide orbital, which in so small a cell gains up to 0.16 eV too much by exchange with itself, so it may be bound that much less.", "At a charge of +3, +2 and −1 the host's own atoms have taken moments in the hybrid, which the runs without spin lack. That can make it far too stable, so these levels and energies can't be trusted. This method has missed carriers that trap themselves on low-spin Co in its oxides, so it may miss one on Co here, and a level near a band edge may in truth be deeper."]}, "run_times": {"this_property": ["Our DFT code, r²SCAN single point (3 atoms, 6×6×6 k-mesh): 4 s on 4 vCPUs (Intel Xeon 6975P-C).", "Our DFT code, HSE06 single point with band energies (3 atoms, 7×7×7 k-mesh, bands at 5 k-points): 44 s on 16 vCPUs (AMD EPYC).", "Our DFT code, r²SCAN single point with band energies (3 atoms, 7×7×7 k-mesh, bands at 4 k-points): 5 s on 4 vCPUs (AMD EPYC).", "Our DFT code, r²SCAN DFPT Γ-point phonons, permittivity and Born charges with their ground state (3 atoms, 7×7×7 k-mesh, further k-points of its own for the field's response): 8 s on 4 vCPUs (AMD EPYC).", "pydefect, finite-size charge corrections, 26 runs: 2 to 3 s each on 4 vCPUs, summing to 65 s.", "Its runs, timed or not, include those on the perfect crystal, and the semilocal search for the defect's structures."]}}